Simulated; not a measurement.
{"formula": "TlVSbI6", "space_group": "P312", "property": "refractive index and optical absorption", "method": {"name": "r²SCAN+U+rVV10 by independent particles, moved to HSE06's gap, without excitons, local fields, phonons or spin–orbit coupling", "program": "dft", "known_error": "We have no test on magnets, and in our tests on 54 other crystals with direct gaps over 1.2 eV, it missed the refractive index measured below the gap by 3% on average."}, "notes": ["Spin–orbit coupling, which is left out, narrows the band gap by an estimated 0.24 eV, and may move the onsets by as much.", "HSE06 can hold up moments and open a false gap in a compound that is really a metal, as many with one d electron or a mixed valence are.", "The onsets share the error of HSE06's gap. In our tests on 44 magnetic insulators of 3d metals, HSE06 missed the measured gap, mostly an edge of absorption, by 0.7 eV on average, and was usually too wide.", "The remaining notes are on the crystal's structure and ground state.", "In our tests on five chlorides and bromides, the gap in r²SCAN with a U was up to 1.5 eV too narrow.", "With spin–orbit coupling a gap in r²SCAN+U+rVV10 is usually too narrow, so it needn't be nearer the real one than the gap without.", "r²SCAN+U+rVV10 can choose the wrong magnetic order, or give one to a crystal that really has none."], "caution": "Some of these results are doubtful; see the notes after them.", "structure": {"cell": {"a": 7.562, "c": 7.386}, "sites": [["Tl", "1a", 0, 0, 0], ["V", "1d", "1/3", "2/3", 0.5], ["Sb", "1f", "2/3", "1/3", 0.5], ["I", "6l", 0.0159, 0.374, 0.7301]], "relaxed_in": "r²SCAN+U+rVV10 (U = 1 eV on V)", "starting_structure": "a calculated one from the Alexandria database"}, "values": {"refractive_index_at_long_wavelengths": 2.44, "electronic_permittivity": 5.93, "refractive_index_at_589_nm": 2.71, "refractive_index_at_589_nm_by_polarisation": {"across c": 2.73, "along c": 2.66}, "birefringence_at_long_wavelengths": 0.051, "birefringence_at_589_nm": 0.073, "abbe_number": null, "onset_of_direct_absorption_at_1_per_μm_eV": 2.56, "onset_above_band_gap_eV": 0.13, "onset_of_direct_absorption_at_10_per_μm_eV": 2.8, "direct_absorption_at_589_nm_per_μm": 0, "efficiency_of_an_ideal_solar_cell_0.5_μm_thick_by_direct_absorption_percent": 10.7}, "ground_state": {"method": "r²SCAN+U+rVV10", "program": "dft", "energy_above_hull_meV_per_atom": 48, "magnetic_order": "antiferromagnetic"}, "notes_on_the_results": {"notes": ["Every transition is moved up by 0.52 eV, which makes the least direct gap 2.55 eV, as in HSE06. The band gap in HSE06 is 2.43 eV, and without phonons nothing is absorbed between the two.", "The transition across r²SCAN+U+rVV10's least direct gap is weak: its Kane energy 2|p|²/m is 0.10 eV, as a mean over polarisations (0.10 across c and 0.09 along c). The first transition at that point whose mean Kane energy is 1 eV or more lies 0.60 eV higher.", "The polarisations' onsets lie close together: their spread, from where one reaches 1 per μm to where all do, is 0.02 eV.", "Up to 10 eV, the mean ε₂, smoothed by 0.1 eV, has peaks of 8.2 at 3.7 eV, 8.4 at 4.3 eV and 5.2 at 8.8 eV.", "The mean index rises by 0.4136 from 656 to 486 nm, for an Abbe number of 4.1, which doesn't count, since the crystal absorbs at or near those wavelengths.", "Sunlight (AM1.5G) offers 7.1 mA/cm² above the band gap of 2.43 eV, of which a film 500 nm thick on a mirror, with no reflection at its front, absorbs 5.5 by direct transitions. With only the radiative loss of a perfect absorber with that gap, a film's efficiency would be 10.7%.", "In a magnet one shift for all transitions is crude, and those within an ion's own shell, which colour many such crystals, are missing. If p, d or f levels of Tl, Sb and I form a band edge, spin–orbit coupling mixes them, which can brighten a weak or forbidden transition, though not one that parity forbids.", "The order of its spins splits polarisations that the given structure makes alike, so the spread of the onsets is unsure, and the birefringence may owe something to that order.", "The remaining notes are on the crystal's structure and ground state.", "The spins lie 7.4 Å or more apart and hardly couple, so they would be paramagnetic at all but the lowest temperatures.", "The ground state's band edges weren't searched for again with spin–orbit coupling, so its gap with that may be too wide."]}, "run_times": {"this_property": ["HSE06 single point with band energies (18 atoms, 12 k-points, bands at 5 k-points, spin-polarised): 2.6 min on 32 vCPUs (Intel Xeon).", "PBEsol+U single point (18 atoms, 4 k-points, spin-polarised): 21 s on 4 vCPUs (Intel Xeon).", "HSE06 single point (18 atoms, 12 k-points, spin-polarised): 39 s on 32 vCPUs (Intel Xeon).", "r²SCAN+U+rVV10 single point with independent-particle optics (18 atoms, 96 k-points, 275 bands, k·p interpolation between the k-points, spin-polarised): 10 min on 16 vCPUs (Intel Xeon).", "r²SCAN+U+rVV10 single point with independent-particle optics (18 atoms, 96 k-points, 1 k-point for the optics, 50 empty bands, spin-polarised): 5.2 min on 16 vCPUs (Intel Xeon).", "Together these used 5.8 vCPU-hours."]}}